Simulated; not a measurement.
{"formula": "PbTe2", "space_group": "Pa-3", "property": "infrared spectrum", "method": {"name": "r²SCAN+rVV10, from the harmonic vibrations at Γ and the Born charges, with the response to a field in r²SCAN", "program": "dft", "known_error": "In our tests of r²SCAN on 200 measured infrared and Raman lines of 41 crystals, half of the frequencies were within 1.6% and nine in ten within 7%, soft ones worst, but no intensity was compared with a measurement."}, "notes": ["By symmetry, the optical modes are Ag + Eg + 3Tg, seen in Raman spectra alone; 5Tu, seen in infrared spectra alone; and 2Au + 2Eu, seen in neither.", "Only a few kinds of bond are examined in naming a mode's motion, so it may also stretch others.", "The lines are at their harmonic, transverse frequencies. Stability away from Γ wasn't calculated. Intensities are areas, averaged over directions and for a mole of the formula as it's written. A relative one has the largest as 100, and is null where symmetry forbids the line. Only the main shares of the kinetic energy are given.", "The remaining notes are on the crystal's structure and ground state.", "Without spin–orbit coupling, the gap in r²SCAN+rVV10 of a compound of Pb, Bi or Po can be far wider than the real one, as it is in PbTe and Bi₂Te₃.", "With spin–orbit coupling a gap in r²SCAN+rVV10 is usually too narrow, so it needn't be nearer the real one than the gap without."], "caution": "Some of these results are doubtful; see the notes after them.", "values": {"infrared_active_lines": 5, "strongest_line_cm-1": 81, "its_intensity_km_per_mol": 322, "total_intensity_km_per_mol": 462, "highest_polar_longitudinal_frequency_cm-1": 106, "lines": [{"frequency_cm-1": 16, "symmetry": "Eu", "relative_intensity": null, "raman_active": false, "kinetic_energy": "Te 59%, Pb 41%", "motion": "shifts Te₂ groups"}, {"frequency_cm-1": 24, "symmetry": "Tu", "relative_intensity": 0, "raman_active": false, "kinetic_energy": "Te 53%, Pb 47%"}, {"frequency_cm-1": 31, "symmetry": "Au", "relative_intensity": null, "raman_active": false, "kinetic_energy": "Te 79%, Pb 21%", "motion": "shifts Te₂ groups"}, {"frequency_cm-1": 31, "symmetry": "Tu", "relative_intensity": 0, "raman_active": false, "kinetic_energy": "Te 85%, Pb 15%", "motion": "shifts Te₂ groups"}, {"frequency_cm-1": 60, "symmetry": "Tu", "relative_intensity": 8, "raman_active": false, "kinetic_energy": "Pb 64%, Te 36%"}, {"frequency_cm-1": 66, "symmetry": "Eu", "relative_intensity": null, "raman_active": false, "kinetic_energy": "Pb 59%, Te 41%"}, {"frequency_cm-1": 75, "symmetry": "Au", "relative_intensity": null, "raman_active": false, "kinetic_energy": "Pb 79%, Te 21%"}, {"frequency_cm-1": 76, "symmetry": "Tu", "relative_intensity": 34, "raman_active": false, "kinetic_energy": "Pb 63%, Te 37%"}, {"frequency_cm-1": 81, "symmetry": "Tu", "relative_intensity": 100, "raman_active": false, "kinetic_energy": "Pb 65%, Te 35%"}, {"frequency_cm-1": 90, "symmetry": "Tg", "relative_intensity": null, "raman_active": true, "kinetic_energy": "Te 100%", "motion": "turns Te₂ groups"}, {"frequency_cm-1": 92, "symmetry": "Eg", "relative_intensity": null, "raman_active": true, "kinetic_energy": "Te 100%", "motion": "turns Te₂ groups"}, {"frequency_cm-1": 96, "symmetry": "Tg", "relative_intensity": null, "raman_active": true, "kinetic_energy": "Te 100%", "motion": "turns Te₂ groups"}, {"frequency_cm-1": 180, "symmetry": "Tg", "relative_intensity": null, "raman_active": true, "kinetic_energy": "Te 100%", "motion": "stretches Te–Te"}, {"frequency_cm-1": 183, "symmetry": "Ag", "relative_intensity": null, "raman_active": true, "kinetic_energy": "Te 100%", "motion": "stretches Te–Te"}]}, "structure": {"cell": {"a": 7.683}, "sites": [["Pb", "4a", 0, 0, 0], ["Te", "8c", 0.3964, 0.3964, 0.3964]], "relaxed_in": "r²SCAN+rVV10", "starting_structure": "a calculated one from the Alexandria database"}, "ground_state": {"method": "r²SCAN+rVV10", "program": "dft", "energy_above_hull_meV_per_atom": 69, "magnetic_order": "none"}, "notes_on_the_results": {"notes": ["The Born charges, as means over directions and each element's atoms, are 3.93 for Pb and −1.97 for Te. A line's dipole needn't follow from the mean Born charges, since their principal values run from −2.79 to −0.33 for Te. A flat surface's strongest phonon polariton, at which the permittivity is −1, lies at 105 cm⁻¹.", "The lowest vibration at Γ, at 16 cm⁻¹, is too near zero to tell whether the crystal would distort.", "Spin–orbit coupling closes the gap in r²SCAN+rVV10, so these values, which leave it out, may be far off.", "The remaining notes are on the crystal's structure and ground state.", "Another structure of this formula, one built by analogy with a form of PbSe₂, in space group I4/mcm, lies 19 meV per atom below the crystal.", "Spin–orbit coupling takes the ground state's density of states at the Fermi level from 0.00 to 0.04 per eV per atom."]}, "run_times": {"this_property": ["r²SCAN+rVV10 finite-difference Γ-point phonons with their ground state (12 atoms, 5×5×5 k-mesh): 1.8 min on 16 vCPUs (Intel Xeon).", "r²SCAN DFPT permittivity and Born charges with their ground state (12 atoms, 5×5×5 k-mesh, further k-points of its own for the field's response): 99 s on 16 vCPUs (AMD EPYC).", "Together these used 55 vCPU-minutes."]}}